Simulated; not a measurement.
{"formula": "Tl2RhW3O12", "space_group": "C2/m", "property": "magnetic ground state among collinear orders", "method": {"name": "r²SCAN", "program": "dft", "known_error": "On oxides and halides that come out as metals without a U in our tests, it told rightly whether a magnet has a net moment or is an antiferromagnet in 25 of 44, and gave moments to 32 of 38 that have no magnetic order. Its competing phases and elements may have used any of our builds. Put on one zero, their energies agreed within 0.13 meV per atom in nine of ten, but about one magnetic run in fifty ended in another state."}, "notes": ["The moments are spins alone, and a site's is that within a sphere whose radius is about 0.4 of its atom's shortest bond. That holds only a third to three quarters of a 4d or 5d ion's spin.", "A label such as O2 counts that element's sites, in the structure's order.", "The values with spin–orbit coupling rest on a further run, with no atom moved and the spins started along c. All the others leave it out.", "Without a U, r²SCAN can turn an insulating oxide or halide with moments into a metal.", "The magnetic orders were compared without spin–orbit coupling, which is strong on Rh, and can change which is lowest.", "r²SCAN can give a metal moments that are too large, or that the real one lacks, and can choose the wrong order."], "caution": "Some of these results are doubtful; see the notes after them.", "values": {"magnetic_order": "ferromagnetic", "kind_of_order_is_decided_in_this_method": false, "net_moment_μB_per_formula_unit": 1.0, "magnetisation_T": 0.043, "site_moments_μB": {"Rh": 0.5, "O2": 0.04, "O4": 0.07}, "spin_polarisation_at_fermi_level_percent": -100, "whole_band_gap_of_the_insulating_spin_eV": 1.05, "with_spin_orbit": {"sizes_of_spin_moments_μB": {"Rh": 0.48}, "net_spin_moment_μB_per_formula_unit": 0.98}, "without_it_on_the_same_k_points": {"sizes_of_spin_moments_μB": {"Rh": 0.5}, "net_spin_moment_μB_per_formula_unit": 1.0}, "list_of_orders_from_another_structure_or_filling": [{"order": "parallel spins", "energy_meV_per_magnetic_atom": 0}, {"order": "spins opposed in none of the Rh–Rh pairs at 7.19 Å and all at 7.22 Å", "energy_meV_per_magnetic_atom": 0.6}, {"order": "spins opposed in half of the Rh–Rh pairs at 7.19 Å and all at 7.22 Å", "energy_meV_per_magnetic_atom": 2.1}, {"order": "spins opposed in all of the Rh–Rh pairs at 7.19 Å and all at 7.22 Å", "energy_meV_per_magnetic_atom": 4.2}]}, "structure": {"cell": {"a": 12.413, "b": 7.262, "c": 7.216, "beta": 124.54}, "sites": [["Tl", "4i", 0.3368, 0, 0.6064], ["Rh", "2a", 0, 0, 0], ["W", "2c", 0, 0, 0.5], ["W", "4e", 0.25, 0.25, 0], ["O", "4i", 0.0672, 0, 0.3249], ["O", "4i", 0.3105, 0, 0.0566], ["O", "8j", 0.1272, 0.184, 0.6905], ["O", "8j", 0.1288, 0.1884, 0.0671]], "relaxed_in": "r²SCAN", "starting_structure": "a calculated one from the Alexandria database"}, "ground_state": {"method": "r²SCAN", "program": "dft", "energy_above_hull_meV_per_atom": 70}, "notes_on_the_results": {"notes": ["By their coarse meshes of k-points, the list's energies can be several meV off.", "The runs in the list of orders had another structure, spin state or filling of the orbitals than the ground state, so their energies don't measure the coupling of its spins.", "The polarisation is averaged over about 0.1 eV, and is negative since it favours the minority spin.", "The crystal's relaxation began in space group R-3m with 18 atoms in the primitive cell, and didn't keep that symmetry.", "The magnetic order is undecided, since the lowest states are too close to rank with confidence. One of them has opposed spins and no net moment, and the values are for another.", "This is the lowest state found from 23 collinear starts. The list's distances and energies, per Rh, are from rougher runs with fewer k-points, on one structure close to the final one. With the two compared states relaxed and with the full k-points, the best other state lies 0.7 meV per Rh higher. The list leaves out further states, from +4.5 up.", "The starting structure's symmetry leaves electrons in a partly filled degenerate level, so strains that split it were tried too, and led to this state.", "Parallel spins gain 59 meV per Rh on leaving the crystal's symmetry, under which the electrons share a degenerate level's orbitals equally. That comes from filling some of those orbitals rather than others, together with the distortion, and mostly from the filling if the atoms hardly move.", "It is a half-metal, with its gap in the majority spin."]}}